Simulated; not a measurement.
{"formula": "TlV5Se8", "space_group": "Cm", "property": "surface energy and band edges", "of": {"face": "(2 0 -1)", "terminations": ["Se, with VSe at 0.35 Å beneath it as cut", "Tl, with VSe2 at 1.25 Å beneath it as cut"]}, "method": {"name": "r²SCAN on a slab", "program": "dft"}, "notes": ["The cut breaks 12.2 Tl–Se (3.45 to 3.69 Å) and 4.9 V–Se (2.61 to 2.70 Å) bonds per nm², for the two new faces together.", "The slab's two sides differ, so its energy and stress are their means, and any pair of numbers is in the order of the terminations.", "The slab is bare and stoichiometric. A learned potential (PET-OMat) chose its cut.", "The values leave out spin–orbit coupling.", "The remaining notes are on the crystal's structure and ground state.", "r²SCAN can choose the wrong magnetic order, or give one to a crystal that really has none."], "caution": "Some of these results are doubtful; see the notes after them.", "structure": {"cell": {"a": 18.847, "b": 3.663, "c": 8.948, "beta": 105.18}, "sites": [["Tl", "2a", 0, 0, 0], ["V", "2a", 0.1489, 0, 0.4674], ["V", "2a", 0.2003, 0, 0.8307], ["V", "2a", 0.4818, 0, 0.4924], ["V", "2a", 0.7762, 0, 0.1293], ["V", "2a", 0.8431, 0, 0.5043], ["Se", "2a", 0.0646, 0, 0.6443], ["Se", "2a", 0.2543, 0, 0.3269], ["Se", "2a", 0.3263, 0, 0.9931], ["Se", "2a", 0.4067, 0, 0.6799], ["Se", "2a", 0.5727, 0, 0.3102], ["Se", "2a", 0.6512, 0, 0.9732], ["Se", "2a", 0.7325, 0, 0.6436], ["Se", "2a", 0.9154, 0, 0.3141]], "relaxed_in": "r²SCAN", "starting_structure": "a measured one from the Crystallography Open Database", "slab": {"atoms": 42, "thickness_A": 21.9, "surface_cell": {"a": 3.66, "b": 11.32, "gamma": 80.7}}}, "values": {"mean_surface_energy_J_per_m2": null, "ionisation_energy_eV": null, "electron_affinity_eV": null}, "ground_state": {"method": "r²SCAN", "program": "dft", "energy_above_hull_meV_per_atom": 4, "magnetic_order": "ferromagnetic", "kind_of_order_is_decided_in_this_method": false}, "notes_on_the_results": {"notes": ["Those differ slightly, which adds to the error of any difference between the runs, and can by itself fail a check.", "As cut, the slab seems to have an electric field inside, from a polar cut or from charge that passes between its sides, and it wasn't relaxed. Another termination of this face needn't have one. Such a field tilts a slab's levels, and makes its energy depend on its thickness. So its figures are unreliable, and none is given as a value.", "The remaining notes are on the crystal's structure and ground state.", "Its volume ends 8% larger than in the measured structure from which it began, which is beyond the usual error.", "The crystal's relaxation began in space group C2/m with 14 atoms in the primitive cell, and didn't keep that symmetry.", "The magnetic order is undecided, since an order that lay near or below parallel spins in rougher runs has no final run on this structure.", "Calculated moments can open a gap as narrow as this crystal's in one that is really a metal, as r²SCAN's do in TaSe₂, though a real gap may also be wider."], "on_the_method": {"known_error": "None applies, since it gives no value."}}, "run_times": {"this_property": ["The learned potential PET-OMat, first guess at the structure, which DFT may not use (14 atoms): 9 s on 4 vCPUs (Intel Xeon).", "The learned potential PET-OMat, screening and relaxations of candidate slabs, 2 runs: 79 s (at most 135 atoms, 1 face) and 3.6 min (at most 96 atoms, 14 faces) on 16 vCPUs.", "r²SCAN single point, 9 runs (spin-polarised): from 46 s (14 atoms, 120 k-points) to 12 min (84 atoms, 40 k-points, cell with vacuum) on 16 vCPUs, summing to 40 min.", "r²SCAN relaxation in a fixed cell, 3 runs (spin-polarised, cell with vacuum): from 3.2 min (56 atoms, 8 k-points, 6 steps) to 15 min (84 atoms, 20 k-points, 9 steps) on 16 vCPUs, summing to 34 min.", "r²SCAN single point with band energies (14 atoms, 80 k-points, bands at 1 k-point, spin-polarised): 16 s on 16 vCPUs (AMD EPYC).", "r²SCAN single point with band energies (14 atoms, 36 k-points, bands at 1 k-point, spin-polarised): 32 s on 4 vCPUs (AMD EPYC).", "HSE06 single point with band energies, 2 runs (14 atoms, 36 k-points, bands at 3 k-points, spin-polarised): 2.1 to 2.2 min each on 16 vCPUs (AMD EPYC).", "PBEsol+U single point, 6 runs (14 atoms, 10 k-points, spin-polarised): 14 to 29 s each on 4 vCPUs (AMD EPYC), summing to 2.4 min.", "PBEsol+U search for the lowest filling of the orbitals (14 atoms, 10 k-points, spin-polarised, light settings): 3.5 min on 4 vCPUs (AMD EPYC).", "HSE06 single point with band energies, 3 runs (14 atoms, 36 k-points, spin-polarised): from 26 min (bands at 7 k-points) to 29 min (bands at 15 k-points) on 16 vCPUs (AMD EPYC), summing to 82 min.", "Together these used 44 vCPU-hours.", "These runs were for 2 cuts of its faces together."]}}